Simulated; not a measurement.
{"step": "Ru(chd)(CO)3* + O* → Ru(chd)(CO)2* + CO2*", "covered_by": "O*, 8 in the cell, or 5.0 a nm²", "abbreviations": {"chd": "1,3-cyclohexadiene, C6H8"}, "face": "Ru(0001)", "about": "Part of a network of reactions for the thermal atomic layer deposition of Ru on itself. The slab was cut from the crystal at rev-vdW-DF2's lattice (a = 2.711, c = 4.276 Å), and is 6.4 Å thick, with its lowest 50% of atoms held. In rev-vdW-DF2's tests of this slab with Cl, CO and an adatom, a finer k-mesh than the energies' moved an energy of adsorption by up to 0.01 eV (0.5%), a wider cell (where the site was the same) by 0.01 eV (0.6%), and more held layers by 0.07 eV (3.3%), where the percentages are of those energies' mean size.", "method": "Plane-wave PAW DFT in our DFT code. rev-vdW-DF2 made the structures and vibrations, from starts that learned potentials proposed, and r²SCAN+rVV10, optB88-vdW and RPBE are single points on those structures. optB88-vdW is close kin to rev-vdW-DF2, so their agreement shows little. RPBE has no dispersion, so it binds large fragments too weakly, to the slab and to each other. A star marks what is adsorbed. Energies are electronic, with no zero-point energy unless they say so. PET-MAD ran with D3 dispersion. The slab is Ru100, with its lowest 50 atoms held, in a cell of 1.59 nm² by 25 Å, with a dipole correction. Its k-mesh is 2×2 shifted for structures and 3×3 shifted for energies, which are extrapolated from a Gaussian smearing of 0.2 eV. Each energy had a search for lower electronic states. rev-vdW-DF2's also tested for a magnet, and the other methods have spin only where it found one. In a bond or a structure the slab's atoms are marked (s) and the layer's (l), and z is from the slab's highest atom under the layer alone. Atoms count as bonded within 1.22 times the sum of their covalent radii plus 0.1 Å, and hollows of different stacking aren't told apart. Wavenumbers are with the slab held still, so by the reduced mass the stretch of a bond to one of its atoms is too low, by up to about half where that atom is much the lighter. The layer is held still too, so the stretch of a heavy atom's bond to one of its light atoms can be several times too low. The layer's copies are spectators, and whatever the equation names is added to them. Every structure has that same count, which stay whole on the slab but are arranged anew, and its energy is taken against the layer alone, as its own search arranged it, which needn't be the lowest way. What is added can squeeze the spectators into the rest of a small cell, which can cost more than on a wide face at this coverage. Only a metal atom that is added, bare or in a complex, may bond to spectators, and not if one of its ligands is their like. Any other bond to one counts as another species, and so as another step. Whether such a layer would form, or last at a process's temperature, isn't tested here. Each reactant and product is at its lowest found, in a cell of its own with the whole layer. But Ru(chd)(CO)3* was sought by landing the free molecule, so a lower form may lie behind a barrier. A path may pass through such a form, and the values still count from the given one.", "the_layer_alone_in_rev-vdW-DF2": {"copies_by_their_bonds": {"O to 3 Ru": 8}}, "search": "The learned potential PET-MAD began 36 scans and 80 guesses with the bonds half made, and refined the lowest. DFT tried 2 of its lowest paths, and a lower one may exist. Moves between sites, of the spectators too, are taken to be faster than the step.", "known_errors": ["Against 15 barriers of small molecules on Ru, Rh, Ir and NiAl, derived from measurements (three are those of functionals that match molecular beams, one of them RPBE), the mean absolute error was 0.41 eV (46% of the mean size) in rev-vdW-DF2, 0.50 (55%) in r²SCAN+rVV10, 0.35 (39%) in optB88-vdW and 0.16 (18%) in RPBE. On average rev-vdW-DF2 put the 7 from the gas 0.56 eV (77%) too low, the 5 splittings on the surface 0.29 eV (31%) too low and the 3 recombinations 0.28 eV (22%) too high. In rev-vdW-DF2, 29 differences between them of over 0.2 eV (0.87 on average) were 58% off, and 86% had the right sign. So rev-vdW-DF2 missed our pass mark (0.2 eV and 25%, with differences under 50% off and 85% right in sign). RPBE met it. Trends between faces are barely tested. No measured case had a halogen, a precursor or a large ligand, or was on Mo or a silicide.", "In all 26 whole reactions that were checked against tabulated enthalpies (of metal halides, carbonyls and RuO₄), all four methods put the way from the gaseous precursor to the film too far uphill, by a mean 1.6 to 1.9 eV a molecule (47% to 57% of the mean size). Their spread doesn't show this error, and how it's shared among the steps is unknown.", "That check is of clean faces. Among spectators only two values were checked, water's binding among O on Ru and CO's barrier to burning among O on Rh (with 0.44 of a layer, against the measured 0.5), and the mean absolute error was 0.18 eV (20% of the mean size) in rev-vdW-DF2, 0.33 (37%) in r²SCAN+rVV10, 0.18 (21%) in optB88-vdW and 0.27 (30%) in RPBE. These are too few for a pass.", "A lower arrangement may exist. A fragment that is no step's reactant has seldom had such a start.", "Of 161 random states and tops on covered faces, a search twice as long from another seed found one lower by over 0.1 eV for 29 (18%), by 1.12 eV at most, and only a higher one for 25. It found one for 1 of the 2 that had none.", "In 14 random cases with no spin in the narrower cells, VASP's r²SCAN+rVV10 gave the saddles' heights over their two ends within 0.008 eV of this program's on average (1.0% of their mean size), and 0.04 eV at worst."], "outcome": "The top is a saddle that was converged on DFT's forces, with a negative curvature along its mode. DFT relaxations from its two sides gave the structures before and after it. Those could stop at 0.05 eV/Å, so either may be a shelf and no true minimum. It's the highest point of a path of several stages, not all of which DFT followed.", "top_above_the_reactants_eV": {"covered": {"rev-vdW-DF2": 1.65, "r²SCAN+rVV10": 1.83, "optB88-vdW": 1.61, "RPBE": 1.6, "range": "0.23 eV, 14% of their mean size (0.22 eV without RPBE)"}}, "rates": {"about": "By transition-state theory, at kT/h over the highest in free energy of the top and the two sides, with no tunnelling, diffusion or count of equivalent paths. Where two fragments meet, a constant is per site, and is to be multiplied by both coverages. The adsorbate's atoms vibrate harmonically on a rigid slab, with imaginary modes and those under 50 cm⁻¹ raised to that, which understates the entropy of what is loosely bound. They leave out the layer's own vibrations and the entropy of its arrangements. The products apart have no energy here, so no rise to them is counted.", "°C": [200, 300, 400], "forward": {"rev-vdW-DF2_zero_point_change_to_the_top_eV": -0.03, "rev-vdW-DF2_prefactor_over_the_top_at_300_°C_per_s": "1.1e+13", "log10_rate_constant_per_s": {"rev-vdW-DF2": [-4.3, -1.2, 1.0], "r²SCAN+rVV10": [-6.1, -2.7, -0.3], "optB88-vdW": [-3.8, -0.8, 1.3], "RPBE": [-3.7, -0.8, 1.3], "range": [2.4, 1.9, 1.6], "range_without_RPBE": [2.3, 1.9, 1.6]}}}, "in_rev-vdW-DF2": {"apart": {"Ru(chd)(CO)3*": "Ru to 3 Ru; C to 3 Ru (×3); O to 1 Ru (×3)", "O*": "O to 3 Ru"}, "along_the_path": {"before": {"eV_against_the_top_on_the_structures_mesh": -1.44, "parting_Ru1–C18_Å": 2.01, "forming_C18–O22_Å": 2.84, "bonded": "Ru to 3 Ru; C to 3 Ru (×3); O to 1 Ru (×3); O to 3 Ru"}, "top": {"eV_against_the_top_on_the_structures_mesh": 0.0, "parting_Ru1–C18_Å": 2.06, "forming_C18–O22_Å": 1.75, "bonded": "Ru to 3 Ru; C to 3 Ru (×2); O to 1 Ru (×3); C to 2 Ru; O to 2 Ru"}, "after": {"eV_against_the_top_on_the_structures_mesh": -0.38, "parting_Ru1–C18_Å": 2.13, "forming_C18–O22_Å": 1.35, "bonded": "Ru to 3 Ru; C to 3 Ru (×2); O to 1 Ru (×3); C to 2 Ru; O to 2 Ru"}}, "at_the_top": {"bonds_to_the_slab_Å": {"Ru1–Ru(s)": [2.72, 2.78, 2.8], "C16–Ru(s)": [2.17, 2.22, 2.25], "O17–Ru(s)": [2.13], "C18–Ru(s)": [2.15, 2.41], "O19–Ru(s)": [2.17], "C20–Ru(s)": [2.16, 2.21, 2.41], "O21–Ru(s)": [2.18], "O22–Ru(s)": [2.04, 2.08]}, "own_bonds_Å": {"Ru1–C2": 2.19, "Ru1–C4": 2.21, "C2–C4": 1.43, "Ru1–C6": 2.28, "C4–C6": 1.43, "C6–C8": 1.51, "C8–C11": 1.54, "Ru1–C14": 2.25, "C2–C14": 1.43, "C11–C14": 1.51, "Ru1–C16": 1.99, "C16–O17": 1.25, "Ru1–C18": 2.06, "C18–O19": 1.24, "Ru1–C20": 1.98, "C20–O21": 1.24, "C18–O22": 1.75}, "bader_charge_e": -1.63, "bader_charges_e": {"Ru1": 0.72, "C2": -0.09, "C4": -0.09, "C6": -0.1, "C8": 0.06, "C11": 0.06, "C14": -0.09, "C16": 0.39, "O17": -1.05, "C18": 0.74, "O19": -1.1, "C20": 0.42, "O21": -1.06, "O22": -0.79}, "work_function_eV": {"the_layer_alone": 5.69, "with_it": 4.86}, "wavenumbers_cm-1": "476i 57 70 76 99 118 134 139 161 165 208 256 289 292 300 330 339 347 354 357 399 417 424 442 469 481 509 528 538 546 596 615 778 816 835 857 878 915 947 983 1001 1002 1063 1109 1129 1169 1213 1254 1305 1328 1392 1410 1412 1419 1443 1451 1454 1468 2910 2923 2991 3002 3052 3060 3092 3104", "to_the_nearest_spectators_Å": ["C16–O(l) 2.83", "O22–O(l) 3.04", "O17–O(l) 3.49"], "structure_Å": "Ru1 0.00 0.00 2.35; C2 -0.10 0.92 4.33; H3 -0.55 1.91 4.40; C4 -0.88 -0.27 4.35; H5 -1.97 -0.23 4.44; C6 -0.18 -1.48 4.07; H7 -0.78 -2.36 3.82; C8 1.18 -1.73 4.67; H9 1.04 -2.13 5.69; H10 1.69 -2.52 4.09; C11 2.03 -0.45 4.69; H12 2.98 -0.60 4.17; H13 2.28 -0.15 5.73; C14 1.29 0.70 4.05; H15 1.88 1.59 3.82; C16 1.54 -0.97 1.56; O17 2.54 -1.59 1.99; C18 -1.94 -0.43 1.81; O19 -2.70 -1.38 2.04; C20 0.21 1.81 1.58; O21 0.21 2.96 2.06; O22 -2.83 1.04 1.51; Ru(s) 0.10 -1.65 0.08; Ru(s) -1.34 0.72 0.09; Ru(s) 1.47 0.75 0.10; Ru(s) 2.83 -1.63 -0.13; Ru(s) -2.71 -1.67 -0.11; Ru(s) 0.08 3.15 -0.11; Ru(s) -4.00 0.69 -0.13; O(l) 0.07 -3.37 1.19; O(l) -4.06 3.79 1.13; O(l) 5.51 -3.23 1.18"}}, "notes": ["Some of the clean face's values are from a cell of another width.", "The clean face's top is no saddle."], "doubts": ["Some of these results are doubtful; see the notes after them."], "notes_on_the_results": {"doubts": ["Past the top the new bond has formed, but the products are still joined. DFT didn't follow the rest of the way, so the barrier may be too low."]}, "run_times": ["a search for a fragment's layers with the learned potential PET-MAD (137 atoms): 3,325 s on 16 vCPUs (AMD EPYC).", "anneals by molecular dynamics, and relaxations with a learned potential, and not DFT (108 atoms): 91 s on one shared H100.", "relaxations with a learned potential, and not DFT (108 atoms): 1 s on one shared H100.", "rev-vdW-DF2 relaxation of a slab in our DFT code, 4 runs (108 atoms): 76 to 169 s each on 16 vCPUs (AMD EPYC).", "rev-vdW-DF2 single point on a slab in our DFT code, with a search for lower electronic states, 4 runs (108 to 130 atoms): 48 to 1,393 s each on 16 vCPUs (AMD EPYC).", "a search for a fragment's poses with the learned potential PET-MAD (121 atoms): 662 s on 16 vCPUs (AMD EPYC).", "a search for a step's saddles with the learned potential PET-MAD, 2 runs (122 to 130 atoms): 4,016 to 6,288 s each on 16 vCPUs (AMD EPYC).", "a search for a fragment's poses among spectators with the learned potential PET-MAD (129 atoms): 1,165 s on 16 vCPUs (AMD EPYC).", "rev-vdW-DF2 search for a saddle and its ends in our DFT code, with the learned potential PET-MAD choosing the steps (130 atoms): 3,959 s on 16 vCPUs (AMD EPYC).", "r²SCAN+rVV10 single point on a slab in our DFT code, with a search for lower electronic states, 2 runs (108 to 130 atoms): 403 to 515 s each on 16 vCPUs (AMD EPYC).", "optB88-vdW single point on a slab in our DFT code, with a search for lower electronic states, 2 runs (108 to 130 atoms): 111 to 219 s each on 16 vCPUs (AMD EPYC).", "RPBE single point on a slab in our DFT code, with a search for lower electronic states, 2 runs (108 to 130 atoms): 74 to 102 s each on 16 vCPUs (AMD EPYC).", "rev-vdW-DF2 force constants of an adsorbate by finite differences in our DFT code, 4 runs (130 atoms): 1,098 to 1,424 s each on 16 vCPUs (AMD EPYC)."]}